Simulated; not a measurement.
{"formula": "ScGaO3", "space_group": "R-3", "property": "electric field gradients and quadrupole couplings", "method": {"name": "r²SCAN", "program": "dft", "known_error": "In our tests on 74 crystals, 83 quadrupole couplings of various elements lay typically 10% from the measured ones, and within 25% four times in five, though small ones can be far off."}, "notes": ["The gradients are for atoms at rest. Vzz is the tensor's principal value of largest size. A coupling is the size of eQVzz/h, for the isotope's tabulated quadrupole moment Q (Stone, IAEA, INDC(NDS)-0833, 2021).", "The remaining notes are on the crystal's structure and ground state.", "The gap in r²SCAN is typically 20 to 30% too narrow, by our tests."], "caution": "Some of these results are doubtful; see the notes after them.", "structure": {"cell": {"a": 5.157, "c": 13.856}, "sites": [["Sc", "6c", 0, 0, 0.141], ["Ga", "6c", 0, 0, 0.3519], ["O", "18f", 0.0158, 0.3099, 0.2529]], "relaxed_in": "r²SCAN", "starting_structure": "a calculated one from the Alexandria database"}, "values": {"sites": {"Sc": {"Vzz_1e21_V_per_m2": 1.93, "asymmetry": 0.0, "isotope": "45Sc", "quadrupole_coupling_size_MHz": 10.3, "highest_NQR_line_MHz": 2.2}, "Ga": {"Vzz_1e21_V_per_m2": 2.24, "asymmetry": 0.0, "Vzz_axis": "along c", "isotope": "69Ga", "quadrupole_coupling_size_MHz": 9.25, "highest_NQR_line_MHz": 4.63}, "O": {"Vzz_1e21_V_per_m2": -4.41, "asymmetry": 0.86, "isotope": "17O", "quadrupole_coupling_size_MHz": 2.73, "highest_NQR_line_MHz": 0.739}}}, "ground_state": {"method": "r²SCAN", "program": "dft", "energy_above_hull_meV_per_atom": 56, "magnetic_order": "none"}, "notes_on_the_results": {"notes": ["By Löwdin's projections, Ga's p orbital along the axis of Vzz holds 0.44 electrons, and the two across it 0.44 each on average. These counts move charge from anions to cations, so they compare only between sites with like neighbours, and to about 0.03 electron. In our tests an imbalance of under 0.2 electron followed the gradient poorly.", "Where the asymmetry is near 1, Vzz's sign and axis say little.", "The remaining notes are on the crystal's structure and ground state.", "The crystal lies 56 meV per atom above another structure of this formula, one from the Materials Project in space group P6_3cm."]}, "run_times": {"this_property": ["r²SCAN single point with electric field gradients (10 atoms, 7×7×7 k-mesh): 7 s on 4 vCPUs (AMD EPYC).", "r²SCAN single point (10 atoms, 7×7×7 k-mesh): 12 s on 4 vCPUs (AMD EPYC).", "Together these used 76 vCPU-seconds."]}}